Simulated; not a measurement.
{"formula": "AlO(OH)", "space_group": "Pmn2_1", "property": "the elastic constants, and the bulk, shear and Young's moduli", "method": {"name": "small strains, starting from the crystal as relaxed in BLYP", "program": "our DFT code", "run_in": "BLYP", "as_run": ["Our DFT code strained the relaxed crystal, in BLYP."], "by_quantity": ["bulk modulus: BLYP, Hill's mean"], "in_general": "The cell is strained slightly along each independent direction, its atoms are relaxed, and the elastic constants are read from the stresses, in the ground state's own method and magnetic order. The moduli are Hill's means for a dense polycrystal at 0 K. They say how a perfect crystal gives at first, and nothing of when it yields or breaks. Our DFT code, VASP or ABINIT gives the forces and stresses, and our own scripts fit the constants to them. Outside our DFT code they also relax the atoms, and they correct VASP's stress for its cutoff."}, "notes": ["Our DFT code strained the relaxed crystal, in BLYP."], "structure": {"cell": {"a": 2.872, "b": 4.336, "c": 4.842}, "sites": [["Al", "2a", 0, 0.2154, 0], ["O", "2a", 0, -0.0022, 0.3371], ["O", "2a", 0, 0.509, 0.637], ["H", "2a", 0, 0.3211, 0.5146]], "relaxed_in": "BLYP", "starting_structure": "a measured one from the Crystallography Open Database"}, "values": {"bulk_modulus_in_GPa": 116, "shear_modulus_in_GPa": 108, "Young's_modulus_in_GPa": 247}, "notes_on_the_results": {"notes": ["Elastic constants in GPa (atoms relaxed under strains of about 1%, x along a and y in the plane of a and b): C₁₁ = 388, C₁₂ = 67.3, C₁₃ = 105, C₂₂ = 233, C₂₃ = −19.0, C₃₃ = 226, C₄₄ = 103, C₅₅ = 114, C₆₆ = 105.", "A polycrystal, by Hill's mean: bulk modulus 116 GPa, shear modulus 108 GPa, Young's modulus 247 GPa, Poisson's ratio 0.15."]}, "run_times": {"this_calculation": ["Our DFT code, BLYP relaxation in a fixed cell for the elastic constants, 7 runs (8 atoms, 300 k-points): from 5 s (3 steps) to 9 s (6 steps) on 4 vCPUs (AMD EPYC), summing to 54 s."]}}